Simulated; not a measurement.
{"formula": "Cs3AcBi2Se6", "space_group": "C2/m", "property": "band gap", "method": {"name": "HSE06, without phonons or spin–orbit coupling, but for the values that name the coupling", "program": "dft", "known_error": "In our tests on 56 compounds of Tl, Pb or Bi, HSE06 without spin–orbit coupling missed the measured gap by 0.5 eV on average, and was usually too wide."}, "notes": ["HSE06's band edges were sought on its k-mesh, at points where the ground state's bands lie at or near their edges, and where its own levels pointed to a narrower gap. So a place that symmetry doesn't fix is usually taken from those bands, and is only rough.", "The change that spin–orbit coupling makes to the gap is from HSE06 made self-consistent with it.", "In our tests on 16 gaps under 4 eV, HSE06 with the coupling was 0.2 eV narrower than measured on average, and it can be 1 eV narrower in an ionic crystal.", "Coordinates of k are in the reciprocal axes of the conventional cell."], "structure": {"cell": {"a": 7.623, "b": 13.203, "c": 8.738, "beta": 106.94}, "sites": [["Cs", "2a", 0, 0, 0], ["Cs", "4g", 0, 0.3359, 0], ["Bi", "4h", 0, 0.1668, 0.5], ["Ac", "2d", 0, 0.5, 0.5], ["Se", "4i", 0.2185, 0, 0.6949], ["Se", "8j", 0.2389, 0.3268, 0.6964]], "relaxed_in": "r²SCAN+rVV10", "starting_structure": "a calculated one from the Alexandria database"}, "values": {"band_gap_eV": 2.66, "gap_type": "indirect, but nearly direct", "valence_top_at": "near k = (0.12, 0, −0.24)", "conduction_bottom_at": "zone-boundary point k = (0, 0, 0.5)", "least_direct_gap_eV": 2.67, "least_direct_gap_at": "zone-boundary point k = (0, 0, 0.5)", "band_gap_with_spin_orbit_eV": 2.04, "least_direct_gap_with_spin_orbit_eV": 2.05}, "ground_state": {"method": "r²SCAN+rVV10", "program": "dft", "energy_above_hull_meV_per_atom": 3, "band_gap_eV": 2.37, "band_gap_with_spin_orbit_eV": 1.77, "magnetic_order": "none"}, "notes_on_the_results": {"notes": ["At their nearest, the two edges' k-points lie 0.25 Å⁻¹ apart."]}, "run_times": {"this_property": ["HSE06 single point with band energies, 2 runs (12 atoms): 28 s (12 k-points, bands at 3 k-points) and 36 s (3×3×3 k-mesh, bands at 7 k-points) on 32 vCPUs (Intel Xeon).", "HSE06+SOC single point with band energies (12 atoms, 12 k-points, bands at 3 k-points): 11 min on 32 vCPUs (Intel Xeon).", "Together these used 6.6 vCPU-hours."]}}